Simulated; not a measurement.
{"formula": "C8H10BaN4O8", "space_group": "P-1", "property": "band gap under pressure", "method": {"name": "r²SCAN+rVV10, from cells of slightly less and more volume with the shape and atoms relaxed, at 0 K", "program": "dft", "known_error": "In our tests of r²SCAN on nine mostly stiff crystals without moments, the gap's dE/d ln V was on average 1.0 eV from the measured one and its dE/dP 7 meV per GPa, though a soft crystal's error per GPa can be many times that."}, "notes": ["The remaining notes are on the crystal's structure and ground state.", "The gap in r²SCAN+rVV10 is typically 20 to 30% too narrow, by our tests."], "values": {"gap_slope_with_pressure_meV_per_GPa": -35.7, "gap_slope_with_log_volume_eV": 1.04, "least_direct_gap_slope_with_log_volume_eV": 1.04, "hydrostatic_bulk_modulus_GPa": 29.2}, "structure": {"cell": {"a": 7.329, "b": 9.653, "c": 9.749, "alpha": 64.34, "beta": 71.92, "gamma": 81.04}, "sites": [["Ba", "2i", 0.2135, 0.385, 0.1118], ["C", "2i", 0.1069, 0.3017, 0.7932], ["C", "2i", 0.0971, 0.2745, 0.559], ["C", "2i", 0.149, 0.1189, 0.628], ["C", "2i", 0.187, 0.0568, 0.7746], ["C", "2i", 0.3056, 0.9397, 0.2011], ["C", "2i", 0.3398, 0.8783, 0.35], ["C", "2i", 0.3952, 0.7248, 0.4195], ["C", "2i", 0.3923, 0.6902, 0.1883], ["O", "2i", 0.0828, 0.3822, 0.8687], ["O", "2i", 0.0649, 0.3451, 0.4252], ["O", "2i", 0.1648, 0.663, 0.8315], ["O", "2i", 0.2417, 0.9191, 0.8466], ["O", "2i", 0.2546, 0.0765, 0.1273], ["O", "2i", 0.4273, 0.6577, 0.5547], ["O", "2i", 0.4356, 0.2052, 0.2996], ["O", "2i", 0.4221, 0.6077, 0.1132], ["N", "2i", 0.0784, 0.3595, 0.6475], ["N", "2i", 0.1638, 0.1523, 0.8519], ["N", "2i", 0.3309, 0.8386, 0.1279], ["N", "2i", 0.4201, 0.636, 0.334], ["H", "2i", 0.0327, 0.4741, 0.6066], ["H", "2i", 0.1933, 0.1116, 0.9608], ["H", "2i", 0.1876, 0.7601, 0.8328], ["H", "2i", 0.1615, 0.0476, 0.5656], ["H", "2i", 0.2475, 0.6612, 0.732], ["H", "2i", 0.3255, 0.9522, 0.4099], ["H", "2i", 0.3039, 0.8765, 0.0188], ["H", "2i", 0.4535, 0.8483, 0.7439], ["H", "2i", 0.4722, 0.5236, 0.38], ["H", "2i", 0.477, 0.2419, 0.3639]], "relaxed_in": "r²SCAN+rVV10", "starting_structure": "a measured one from the Crystallography Open Database"}, "ground_state": {"method": "r²SCAN+rVV10", "program": "dft", "energy_above_hull_meV_per_atom": 69, "band_gap_eV": 3.95, "magnetic_order": "none"}, "notes_on_the_results": {"notes": ["With 2% less and more volume (steps of 0.02 in ln V), and the shape and atoms relaxed, the pressure changes by +0.62 and −0.55 GPa, which is a bulk modulus of 29.2 GPa. Each 1% of volume changes a by 0.69%, b by 0.04% and c by 0.12%, and the angles too.", "The r²SCAN+rVV10 gap changes by −22 meV when squeezed and by +20 meV when stretched, so dE/d ln V is 1.04 eV and dE/dP is −35.7 meV per GPa.", "The least direct gap changes by −21 meV when squeezed and by +20 meV when stretched, so its dE/d ln V is 1.04 eV and its dE/dP is −35.8 meV per GPa."]}, "run_times": {"this_property": ["r²SCAN+rVV10 relaxation in a fixed cell, 11 runs (62 atoms, 80 k-points): from 48 s (3 steps) to 3.0 min (7 steps) on 16 vCPUs, summing to 16 min.", "r²SCAN+rVV10 single point with band energies, 3 runs (62 atoms, bands at 64 k-points): from 26 s (18 k-points) to 37 s (24 k-points) on 16 vCPUs (AMD EPYC), summing to 94 s.", "Together these used 4.8 vCPU-hours."]}}